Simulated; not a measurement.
{"formula": "RbC2O2", "space_group": "C2/m", "property": "lattice thermal conductivity", "of": {"temperature_K": 300}, "method": {"name": "the phonons' Boltzmann equation with three-phonon, four-phonon and isotope scattering, and wave-like tunnelling between branches, on forces from r²SCAN", "program": "The DFT code, phono3py 4.13 and FourPhonon 1.3, with our own scripts for the force constants", "known_error": "In our tests near 300 K, some in PBEsol, crystals that were too anharmonic for this method or had imaginary modes came out at 0.3 to 4 times the measured value."}, "notes": ["The crystal is taken as perfectly ordered, and any mixing of its elements on one kind of site, as in a solid solution, would usually lower the conductivity, and greatly if their masses differ widely.", "Wavevectors q are in the reciprocal axes of the conventional cell.", "The remaining notes are on the crystal's structure and ground state.", "The gap in r²SCAN is typically 20 to 30% too narrow, by our tests."], "caution": "Some of these results are doubtful; see the notes after them.", "structure": {"cell": {"a": 10.587, "b": 6.816, "c": 4.544, "beta": 92.59}, "sites": [["Rb", "4i", 0.1541, 0, 0.2942], ["C", "8j", 0.0508, 0.3918, 0.894], ["O", "8j", 0.1114, 0.26, 0.7706]], "relaxed_in": "r²SCAN", "starting_structure": "a calculated one from the Materials Project"}, "values": {"conductivity_W_per_m_K": null}, "ground_state": {"method": "r²SCAN", "program": "dft", "energy_above_hull_meV_per_atom": 247, "magnetic_order": "none"}, "notes_on_the_results": {"notes": ["The conductivity isn't settled, since the calculation gives its phonons a mean width of 8.0% of their frequencies, which is too wide for the method, whose limit is 8%. That width may be the method's error, since the crystal has stiff bonds, with phonons up to 1790 cm⁻¹, and where such bonds swing, as in a molecular ion, this method can overstate four-phonon scattering. Without four-phonon scattering, whose calculated rates are unsure once they are so high, the mean width would be 4.2%. The fitted force constants give no imaginary phonon.", "The solution itself came to 0.95 W/(m K), as a mean over directions. That and the figures below may be far off, and count as no values. In our tests, crystals that were too anharmonic mostly came out at 0.4 to 0.9 times their measured conductivities, but CuI at 4 times. The force constants were fitted to the forces in 142 randomly displaced supercells, with Born charges found by perturbation theory with r²SCAN.", "By direction, the solution came to 0.83 W/(m K) along a, 1.03 along b and 1.02 along c, and its principal values are 0.56, 1.03 and 1.27. The lowest lies 36° from the normal to b and c.", "The heat capacity is 1.61 MJ/(m³ K). In displacements as large as classical thermal motion's, the cubic forces are 14% of the harmonic ones. The strongest bonds set that figure, which says little of a loosely held atom. Over all the modes, most of which carry little heat, the phonons' widths are on average 8.0% of their frequencies, and would be 4.2% without four-phonon scattering. Four-phonon collisions make 27% of the scattering of those that carry the heat.", "Half of the heat is carried by phonons below 37 cm⁻¹, and nine tenths below 89, in a spectrum that reaches 1790 and whose widest gap runs from 1095 to 1505. Half is carried by free paths of over 9.5 nm, in modes that hold 1.1% of the heat capacity. Half is carried by phonons that are faster than 2.0 km/s, and half by those that live longer than 3.9 ps. These medians follow whichever modes still carry the heat, so more scattering can raise them. Those figures are of the mean over directions. In the worst one, half of the heat is carried by modes that hold 0.83% of the heat capacity, and the carriers' velocities have a median component that way of 1.2 km/s, and their lifetimes a median of 3.7 ps. In the best, those are 0.58%, 1.8 km/s and 4.2 ps.", "By frequency, in steps of 20 cm⁻¹ from zero, the shares of the heat are 17, 40, 19, 10, 5, 2 and 2%, with 4% above 140. By branch, counted from the lowest at each wavevector, the first 6 carry 18, 32, 32, 3, 3 and 4%, and the other 24 together 9%.", "These are the 8 modes with the largest shares of the heat on this mesh of 770 wavevectors, each with its number of equivalent wavevectors, its frequency, speed and lifetime, and their joint share: branch 3 at q = (0, 0, 1/11), ×2, 22 cm⁻¹, 3.4 km/s, 20 ps, 4.0%; branch 3 at q = (0, 1/7, 0), ×2, 32 cm⁻¹, 4.4 km/s, 8.7 ps, 3.0%; branch 2 at q = (0, 1/7, 1/11), ×4, 16 cm⁻¹, 2.1 km/s, 21 ps, 2.7%; branch 1 at q = (0, 0, 1/11), ×2, 10 cm⁻¹, 1.9 km/s, 45 ps, 2.5%; branch 3 at q = (1/5, 1/7, 0), ×4, 35 cm⁻¹, 4.2 km/s, 4.7 ps, 2.3%; branch 3 at q = (0, 1/7, 1/11), ×4, 40 cm⁻¹, 4.1 km/s, 4.7 ps, 2.2%; branch 3 at q = (1/5, 0, 0), ×2, 21 cm⁻¹, 3.7 km/s, 8.8 ps, 1.8%; branch 2 at q = (0, 0, 1/11), ×2, 14 cm⁻¹, 2.3 km/s, 21 ps, 1.8%. The modes nearest Γ also stand for the longer waves that the mesh misses, so their shares, and those of the lowest frequencies, depend on the mesh. The four-phonon rates are sampled at random, so the lifetime and share of a mode that is scattered mostly that way can be far off.", "It would be 35% higher without four-phonon scattering, the same with one isotope of each element, and the same by relaxation times, which treat every collision as resisting the flow. Tunnelling between modes gives 21% of it, or 0.20 W/(m K), which is left out of the shares of the heat above. Our own correction for the longest sound waves, which phono3py's mesh samples poorly, gives 11% of the conductivity. In grains of 100 nm, whose walls scatter every phonon, it is 0.84 W/(m K), or 88% as much. That includes 0.21 W/(m K) of tunnelling, which was calculated again with the walls' scattering added to the modes' widths. Of the heat in those grains, tunnelling aside, half is carried below 40 cm⁻¹ and nine tenths below 95, and the lowest three branches carry 78%. With tunnelling, the conductivity within such a grain is 0.75 W/(m K) along a, 0.93 along b and 0.87 along c. Tunnelling isn't calculated again for the mean values without four-phonon scattering and with one isotope of each element, but is held at 0.20 W/(m K).", "By the fitted force constants, the lowest optical mode at Γ is 73 cm⁻¹, moving the atoms mostly along c, with 94% of its kinetic energy on Rb; and the lowest mode of the waves that double the cell, at q = (1/2, 1/2, 1/2), is 38 cm⁻¹, with 65% of its kinetic energy on Rb, 20% on O and 15% on C. Under 40 cm⁻¹ the fit can be off by tens of cm⁻¹, and can hide a weak instability. A mode can be low because its atoms are heavy, so these shares needn't show which atom is held most loosely.", "At 300 K its phonons are strongly damped. Heat then also shifts their frequencies, which is left out, and can change the value by a third or more. The widths and the four-phonon share may be too high, and the conductivity too low, since the crystal has stiff bonds, with phonons up to 1790 cm⁻¹, and where such bonds swing, as in a molecular ion, this method can overstate four-phonon scattering.", "A separate calculation of its harmonic spectrum, by frozen waves, found no imaginary mode at its own wavevectors."]}, "run_times": {"this_property": ["Drawing of randomly displaced supercells: 2 s on 4 vCPUs (AMD EPYC).", "r²SCAN single point, 132 runs: from 10 s (30 atoms, 4 k-points) to 39 s (50 atoms, 6 k-points) on 4 vCPUs (Intel Xeon), summing to 48 min.", "r²SCAN single point, 14 runs (50 atoms): from 7 s (2×2×2 k-mesh) to 19 s (9 k-points) on 16 vCPUs, summing to 2.8 min.", "r²SCAN DFPT permittivity and Born charges with their ground state (10 atoms, 60 k-points, further k-points of its own for the field's response): 12 s on 16 vCPUs (Intel Xeon).", "phono3py and FourPhonon, phonon Boltzmann transport with three-phonon scattering and randomly sampled four-phonon processes, after a fit of force constants to given forces (10 atoms, 770 three-phonon q-points): 5.2 min on 16 vCPUs (AMD EPYC).", "Together these used 5.4 vCPU-hours."]}}